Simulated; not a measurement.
{"formula": "CdZn4Se4S", "space_group": "Imm2", "property": "band gap", "method": {"name": "HSE06, without phonons or spin–orbit coupling, but for the values that name the coupling", "program": "dft", "known_error": "In our tests on 150 semiconductors to which it gave 1 to 4 eV, HSE06 missed the measured gap by 0.3 eV on average, and was up to about 1 eV too narrow in ionic ones."}, "notes": ["In our tests on 16 gaps under 4 eV, HSE06 with the coupling was 0.2 eV narrower than measured on average, and it can be 1 eV narrower in an ionic crystal."], "structure": {"cell": {"a": 4.029, "b": 20.111, "c": 5.722}, "sites": [["Cd", "2a", 0, 0, 0], ["Zn", "4d", 0, 0.203, 0.0214], ["Zn", "4d", 0, 0.4007, 0.0199], ["Se", "4d", 0, 0.1049, 0.276], ["Se", "4d", 0, 0.3016, 0.2744], ["S", "2b", 0, 0.5, 0.2311]], "relaxed_in": "r²SCAN", "starting_structure": "a calculated one from the Materials Project"}, "values": {"band_gap_eV": 2.3, "gap_type": "direct", "valence_top_at": "Γ", "conduction_bottom_at": "Γ", "least_direct_gap_eV": 2.3, "band_gap_with_spin_orbit_eV": 2.21}, "ground_state": {"method": "r²SCAN", "program": "dft", "energy_above_hull_meV_per_atom": 13, "band_gap_eV": 1.75, "magnetic_order": "none"}, "notes_on_the_results": {"notes": ["The gap with spin–orbit coupling is HSE06's, less the 0.09 eV that the coupling takes from the gap in r²SCAN on this structure."]}, "run_times": {"this_property": ["HSE06 single point (10 atoms, 48 k-points): 34 s on 16 vCPUs (AMD EPYC).", "r²SCAN+SOC single point with band energies (10 atoms, 40 k-points, with a search for the band edges): 2.6 min on 16 vCPUs (Intel Xeon).", "Together these used 50 vCPU-minutes.", "Of these, the runs added for a study of the band edges with spin–orbit coupling used 41 vCPU-minutes."]}}